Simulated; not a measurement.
{"material": "amorphous LaAlO₃", "defect": "Sn in place of Al", "method": "These results are calculated by density functional theory, in the hybrid HSE06 unless a key names another functional. The film is modelled by 6 periodic cells, with no surface, which were chosen from 8 for a low energy and a wide gap. First the learned potential PET-MAD-S 1.6 quenched them from the melt at about 60 K/ps, with springs to keep hot anions from pairing. r²SCAN then aged each by keeping whichever of over 100 local disturbances lowered it, and r²SCAN+rVV10 relaxed it to zero stress. Plain r²SCAN then relaxed its atoms once more. Each site is a random Al atom of a cell. The film only relaxes about the defect, and isn't melted or annealed with it, so an impurity that was there during growth may be bonded otherwise. Our plane-wave PAW DFT code relaxed each charge at fixed volume and spin, first in r²SCAN (500 eV) from distorted starts and from the neighbouring charges' structures, and then in HSE06 (450 eV) from the best of those, at the k-point (¼, ¼, ¼), with Γ too for the band edges. Spin–orbit coupling and zero-point motion are left out. Charged cells have Kumagai and Oba's correction, and vertical levels that of Gake et al., both in our own code, with the film's dielectric constants from perturbation theory in r²SCAN, at Γ in one to three of its cells.", "known_error": "In our tests, mostly on vacancies, H and main-group guests in oxides and nitrides, a site's thermodynamic level in HSE06 moved by 0.05 eV in VASP at the same structures (root mean square), by 0.2 in a cell four times as large, and by 0.2 with 60% more starts, which moved a mean of six sites by 0.1. Most hardly moved, and a few by 1 eV or more. Those starts moved HSE06's vertical levels by 0.4 eV, and formation energies in both HSE06 and r²SCAN by 0.2, apart from two sites in Si₃N₄. Where we compared them, HSE06's gaps of such cells lay from about 1.5 eV under measured ones (SiO₂ and AlN) to about 1 over (Nb₂O₅), so whether a level near an edge is in a real film's gap isn't settled.", "check_against_measurements": "In HSE06, eleven vertical levels in amorphous oxides were 0.9 eV from measured absorption, photoemission and detrapping energies (root mean square), which misses our bar of 0.6, though an absorption also has the attraction that these leave out. The error in a change was 1.2 eV, against 2.1 for predicting none. HSE06's thermodynamic levels in two silicate glasses failed against redox potentials in melts: under 80% of pairs were in order, and changes were worse than predicting none. A melt compensates each charge and these cells don't, and the errors follow the defect's charge, by about 1 eV for each unit.", "definitions": "A level is the Fermi level at which two relaxed charges are equal in energy, whatever barrier lies between them. A vertical level keeps the atoms of its first charge, and has no attraction between electron and hole. Each method's edges are its own highest filled and lowest empty levels of the same cell with nothing added. They can be tail states, and they and the film's own traps can lie on the miscoordinated atoms that a fast quench leaves. U is the level at which a charge gains an electron less that at which it loses one. It is given only at sites where every carrier is on or beside the defect, and the spin on the Sn changes in both steps with no bond between anions made or broken, so its mean needn't be the difference of the mean levels. A carrier counts as spread if under about half of it lies in a sphere of 15 atoms' volume. So small a cell can't hold a shallow, hydrogen-like state. A state with no unpaired electron is spin-restricted. Each method has its own state of each charge, which is the lowest that it found, except that one with a spread carrier has to be 0.7 eV lower to count, and one with a carrier trapped elsewhere 0.5 eV. Charges that weren't tried can be lower, as the film itself can trap further carriers. A bond is any contact within 0.45 Å of the covalent radii's sum that no third atom bridges at over 80°. Formation energies have the Fermi level at the method's own valence edge, and exchange atoms with grey Sn and fcc Al. They leave out what the glass itself gained, where undoing the defect shows a gain. If the Sn held all the change, its formal valence would be the charge plus 3. An atom's spin or share is that in its Voronoi cell.", "charges_tried": ["+1", "0", "−1"], "site": "4 of 6", "place_angstrom": [2.98, 4.96, 9.39], "bonds_of_the_Al_that_was_there_in_r2scan": "O at 1.75, O at 1.76, O at 1.77, O at 1.80 Å", "the_host_cells_atoms_by_number_of_bonds_in_r2scan": {"Al": {"4": 18, "5": 3}, "La": {"5": 1, "6": 6, "7": 10, "8": 4}, "O": {"3": 24, "4": 37, "5": 2}}, "structure_before_relaxing_made_from_the_r2scan_host": {"lattice_angstrom": [[11.902, 0.351, 0.035], [0.346, 11.219, -0.423], [0.026, -0.409, 11.36]], "positions_angstrom": {"Al1": [9.3, 8.89, 8.03], "Al2": [11.75, 7.16, 7.25], "Al3": [11.86, 4.49, 6.2], "Al4": [4.35, 1.67, 6.8], "Al5": [8.43, 8.56, 0.82], "Al6": [7.0, 9.37, 9.69], "Al7": [3.85, 4.18, 2.3], "Al8": [6.9, 2.57, 5.66], "Al9": [3.5, 7.81, 3.26], "Al10": [11.81, 8.93, 9.89], "Al11": [4.44, 10.61, 8.64], "Al12": [4.52, 2.49, 10.44], "Al13": [7.47, 3.2, 0.11], "Al14": [6.92, 3.77, 2.6], "Al15": [9.24, 3.97, 4.76], "Al16": [11.14, 1.96, 3.05], "Al17": [2.06, 10.48, 10.51], "Al18": [3.44, 1.39, 0.8], "Al19": [4.9, 1.44, 3.65], "Al20": [9.99, 2.93, 9.36], "La21": [5.13, 9.78, 1.43], "La22": [1.77, 1.89, 4.65], "La23": [2.36, 7.33, 0.39], "La24": [8.06, 5.72, 7.54], "La25": [3.8, 4.68, 5.91], "La26": [9.76, 8.42, 4.97], "La27": [6.03, 10.13, 5.41], "La28": [9.62, 0.05, 11.1], "La29": [11.67, 9.86, 2.2], "La30": [1.97, 9.15, 6.77], "La31": [8.18, 0.57, 3.15], "La32": [9.5, 5.98, 2.02], "La33": [11.05, 5.88, 10.09], "La34": [6.25, 5.96, 11.46], "La35": [5.01, 7.25, 8.21], "La36": [10.38, 0.74, 6.16], "La37": [7.34, 1.38, 8.5], "La38": [1.22, 1.65, 8.37], "La39": [0.93, 6.02, 3.69], "La40": [6.2, 6.78, 4.0], "La41": [1.05, 3.59, 0.58], "O42": [6.67, 6.02, 9.24], "O43": [5.27, 9.36, 9.53], "O44": [6.36, 11.12, 3.05], "O45": [8.87, 2.27, 10.58], "O46": [7.46, 8.31, 5.11], "O47": [4.96, 0.54, 7.99], "O48": [7.23, 2.28, 1.58], "O49": [0.37, 2.91, 2.79], "O50": [3.19, 5.73, 7.82], "O51": [6.2, 2.88, 10.28], "O52": [7.64, 4.69, 0.99], "O53": [12.26, 10.57, 10.26], "O54": [4.11, 6.01, 10.33], "O55": [9.74, 10.0, 6.77], "O56": [2.66, 10.66, 8.82], "O57": [8.08, 4.72, 3.63], "O58": [3.86, 3.14, 0.79], "O59": [9.28, 10.05, 1.13], "O60": [11.23, 5.34, 0.81], "O61": [9.39, 4.5, 8.97], "O62": [1.52, 5.15, 10.35], "O63": [2.8, 2.41, 6.84], "O64": [12.05, 8.43, -0.02], "O65": [2.43, 5.17, 1.93], "O66": [9.97, 7.36, 7.38], "O67": [11.64, 3.03, 9.91], "O68": [3.3, 3.22, 9.47], "O69": [9.7, 1.56, 8.29], "O70": [3.51, 6.43, 4.32], "O71": [8.2, 3.64, 6.13], "O72": [6.38, 2.58, 3.97], "O73": [10.9, 7.7, 3.02], "O74": [7.8, 10.93, 9.62], "O75": [3.91, 0.74, 2.31], "O76": [11.94, 5.48, 7.62], "O77": [9.17, 7.18, 0.04], "O78": [2.93, 9.75, 0.13], "O79": [1.45, 4.36, 5.23], "O80": [5.48, 4.82, 2.44], "O81": [4.25, 0.88, 5.23], "O82": [11.83, 2.78, 6.47], "O83": [4.68, 8.94, 3.89], "O84": [0.63, 7.84, 8.44], "O85": [10.08, 10.42, 3.91], "O86": [5.85, 6.05, 6.28], "O87": [10.1, 9.11, 9.56], "O88": [4.31, 0.71, 10.6], "O89": [1.86, 8.15, 2.77], "O90": [4.45, 7.54, 1.73], "O91": [7.6, 8.51, 8.27], "O92": [3.75, 3.02, 3.64], "O93": [6.97, 8.97, -0.08], "O94": [0.71, -0.14, 6.87], "O95": [4.27, 9.36, 7.08], "O96": [5.56, 2.94, 6.74], "O97": [7.63, 7.64, 2.16], "O98": [1.78, 1.26, 0.33], "O99": [10.35, 1.06, 1.81], "O100": [12.06, 0.73, 3.94], "O101": [12.3, 7.82, 5.73], "O102": [7.41, 0.93, 6.06], "O103": [10.54, 5.09, 5.1], "O104": [9.74, 2.4, 4.11], "Sn105": [2.98, 4.96, 9.39]}}, "gap_in_hse06_ev": 5.37, "gap_in_r2scan_ev": 4.31, "levels": [{"charges": "+1/0", "above_valence_edge_in_hse06_ev": 3.52, "below_conduction_edge_in_hse06_ev": 1.85, "above_valence_edge_in_r2scan_ev": 2.59}, {"charges": "0/−1", "above_valence_edge_in_hse06_ev": 2.37, "below_conduction_edge_in_hse06_ev": 3.0, "above_valence_edge_in_r2scan_ev": 1.58}, {"charges": "+1/−1", "above_valence_edge_in_hse06_ev": 2.95, "below_conduction_edge_in_hse06_ev": 2.43, "above_valence_edge_in_r2scan_ev": 2.09}], "vertical_levels": [{"from_charge": "+1", "to_charge": "0", "above_valence_edge_in_hse06_ev": 5.22, "below_conduction_edge_in_hse06_ev": 0.15}, {"from_charge": "0", "to_charge": "+1", "above_valence_edge_in_hse06_ev": 1.58, "below_conduction_edge_in_hse06_ev": 3.79}, {"from_charge": "0", "to_charge": "−1", "above_valence_edge_in_hse06_ev": 4.46, "below_conduction_edge_in_hse06_ev": 0.91}, {"from_charge": "−1", "to_charge": "0", "above_valence_edge_in_hse06_ev": 0.98, "below_conduction_edge_in_hse06_ev": 4.39}], "u_by_charge_in_hse06_ev": {"0": -1.14}, "states_in_hse06": [{"charge": "+1", "unpaired_electrons": 0, "lowest_of_the_charges_tried_at_fermi_levels": "below 2.95 eV", "formation_energy_in_r2scan_ev": 2.63, "correction_included_in_hse06_ev": 0.26, "bonds_of_the_added_Sn": "O at 1.92, O at 1.93, O at 1.96, O at 1.99 Å", "unpaired_electrons_tried_in_either_method": [0], "starts": {"HSE06": 1, "r²SCAN": 7}, "largest_force_ev_per_angstrom": 0.008, "relaxed_positions_of_atoms_that_moved_over_0.15_angstrom": {"La25": [3.89, 4.66, 5.72], "La35": [5.15, 7.33, 8.08], "O50": [3.2, 5.93, 7.55], "O54": [4.08, 6.16, 10.23], "O60": [11.07, 5.24, 0.72], "O62": [1.39, 5.14, 10.43], "Sn105": [2.86, 4.99, 9.2]}}, {"charge": "0", "unpaired_electrons": 1, "carriers": "on or beside the defect", "formation_energy_in_r2scan_ev": 5.23, "bonds_of_the_added_Sn": "O at 1.98, O at 2.06, O at 2.11, O at 2.19 Å", "atoms_with_most_spin": [{"atom": "Sn105", "spin": 0.39}, {"atom": "O50", "spin": 0.24, "from_the_added_atom_angstrom": 2.2, "bonds": "Sn at 2.19, La at 2.35, La at 2.42, La at 2.81 Å"}, {"atom": "O68", "spin": 0.15, "from_the_added_atom_angstrom": 2.1, "bonds": "Al at 1.74, Sn at 2.11, La at 2.68, La at 3.04 Å"}], "unpaired_electrons_tried_in_either_method": [1], "starts": {"HSE06": 1, "r²SCAN": 13}, "largest_force_ev_per_angstrom": 0.028, "relaxed_positions_of_atoms_that_moved_over_0.15_angstrom": {"La30": [2.03, 9.01, 6.87], "La35": [5.16, 7.37, 8.13], "O47": [4.92, 0.66, 8.09], "O50": [3.1, 6.47, 7.44], "O54": [4.09, 6.11, 10.17], "O60": [11.13, 5.25, 0.71], "O68": [3.11, 2.97, 9.65], "O75": [3.8, 0.75, 2.44], "O88": [4.31, 0.61, 10.78], "Sn105": [2.84, 4.96, 9.01]}}, {"charge": "−1", "unpaired_electrons": 0, "carriers": "on or beside the defect", "lowest_of_the_charges_tried_at_fermi_levels": "above 2.95 eV", "formation_energy_in_r2scan_ev": 6.81, "correction_included_in_hse06_ev": -0.03, "bonds_of_the_added_Sn": "O at 2.01, O at 2.09, O at 2.14, La at 3.26 Å", "unpaired_electrons_tried_in_either_method": [0, 2], "starts": {"HSE06": 1, "r²SCAN": 31}, "largest_force_ev_per_angstrom": 0.025, "relaxed_positions_of_atoms_that_moved_over_0.15_angstrom": {"Al4": [4.36, 1.76, 7.0], "Al7": [3.8, 4.48, 2.61], "Al9": [3.53, 7.68, 3.18], "Al10": [11.9, 9.02, 9.71], "Al11": [4.42, 10.5, 8.48], "Al12": [4.48, 2.2, 10.95], "Al18": [3.18, 1.49, 1.39], "Al19": [4.83, 1.51, 3.83], "La21": [4.99, 10.03, 1.08], "La25": [3.72, 4.8, 5.96], "La30": [2.15, 8.84, 6.25], "La38": [1.17, 1.43, 8.39], "La39": [0.76, 5.9, 3.57], "O44": [6.23, 11.2, 2.98], "O47": [4.96, 0.65, 8.23], "O50": [3.16, 6.86, 6.87], "O51": [6.08, 2.68, 10.47], "O54": [4.09, 6.16, 10.28], "O56": [2.82, 10.87, 9.02], "O58": [3.73, 3.16, 1.21], "O63": [2.77, 2.43, 7.0], "O64": [12.11, 8.47, -0.21], "O65": [2.33, 5.26, 1.86], "O68": [3.13, 2.76, 9.98], "O70": [3.72, 6.03, 3.87], "O75": [3.46, 0.75, 2.89], "O81": [4.31, 0.95, 5.44], "O83": [4.48, 8.66, 4.25], "O84": [0.65, 7.93, 8.24], "O88": [4.39, 0.52, 11.57], "O89": [1.84, 8.03, 2.88], "O90": [4.47, 7.73, 1.66], "O92": [3.77, 3.19, 3.9], "O94": [0.74, -0.31, 6.88], "O98": [1.64, 1.23, 0.64], "O101": [12.17, 7.73, 5.57], "Sn105": [3.05, 4.67, 9.15]}}]}